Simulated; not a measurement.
{"formula": "CaAg7Ga5", "space_group": "Imm2", "property": "relaxed structure and formation energy", "method": {"name": "r²SCAN", "program": "dft", "known_error": "On alloys and other crystals with few anions or none in our tests, it missed measured formation enthalpies by 0.05 eV per atom and volumes by 1.5% on average. Its competing phases and elements may have used any of our builds. Put on one zero, their energies agreed within 0.13 meV per atom in nine of ten, but about one magnetic run in fifty ended in another state."}, "notes": ["A learned potential took the relaxation's first steps, and DFT finished it. No distortion of lower symmetry was looked for, except any that an order of spins or orbitals brings, so the crystal may be unstable against one.", "The hull is built from a list of measured and predicted phases of these elements, in the same method. Most of those were relaxed by a learned potential and then loosely by DFT, which in a few left the potential's cell as it was.", "In our tests the cohesive energies of 22 transition metals missed by 0.4 eV per atom on average, and a compound carries its elements' errors in proportion.", "The states at the Fermi level are averaged over about 0.1 eV.", "A label such as Ag1 counts that element's sites, in the structure's order.", "The formation energy is relative to fcc Ca, fcc Ag and α-Ga.", "Our list of phases has no other structure of this formula, so none was compared."], "structure": {"cell": {"a": 5.326, "b": 9.381, "c": 9.261}, "sites": [["Ca", "2a", 0, 0, 0], ["Ag", "2a", 0, 0, 0.34], ["Ag", "2a", 0, 0, 0.6472], ["Ag", "2b", 0, 0.5, 0.2809], ["Ag", "4d", 0, 0.287, 0.5043], ["Ag", "4d", 0, 0.3484, -0.0002], ["Ga", "2b", 0, 0.5, 0.7197], ["Ga", "8e", 0.249, 0.2522, 0.2532]], "relaxed_in": "r²SCAN", "before_relaxation": {"source": "a calculated one from the Alexandria database", "space_group": "Imm2", "cell": {"a": 5.471, "b": 9.422, "c": 9.333}, "sites": [["Ca", "2a", 0, 0, 0], ["Ag", "2a", 0, 0, 0.3394], ["Ag", "2a", 0, 0, 0.651], ["Ag", "2b", 0, 0.5, 0.2822], ["Ag", "4d", 0, 0.2872, 0.5064], ["Ag", "4d", 0, 0.3464, 0.0006], ["Ga", "2b", 0, 0.5, 0.7215], ["Ga", "8e", 0.2481, 0.2514, 0.2548]]}}, "values": {"formation_energy_eV_per_atom": -0.113, "energy_above_hull_meV_per_atom": 55, "cohesive_energy_eV_per_atom": 2.91, "band_gap_eV": 0.0, "states_at_fermi_level_per_eV_per_atom": 0.3, "unenhanced_sommerfeld_coefficient_mJ_per_K2_per_mol_of_atoms": 0.71, "density_g_per_cm3": 8.21, "volume_Å3_per_atom": 17.8, "magnetic_order": "none", "dimensions_of_bonding": 3, "is_polar": true, "nearest_neighbours_Å": {"Ga–Ga": 2.65, "Ag–Ga": 2.69, "Ag–Ag": 2.84, "Ca–Ag": 3.15}, "neighbours": {"Ca": "10 Ag at 3.15 to 3.35 Å and 10 Ga (2 at 3.35, 4 at 3.52 and 4 at 3.59 Å)", "Ag1": "6 Ga (4 at 2.83 and 2 at 2.89 Å), 7 Ag (1 at 2.84, 2 at 3.09 and 4 at 3.36 Å) and 1 Ca at 3.15 Å", "Ag2": "9 Ag at 2.84 to 3.31 Å, 4 Ga at 2.86 Å and 1 Ca at 3.27 Å", "Ag3": "4 Ga at 2.69 Å, 6 Ag (2 at 2.88, 2 at 2.94 and 2 at 2.97 Å) and 2 Ca at 3.35 Å [distorted icosahedron]", "Ag4": "5 Ga (2 at 2.69, 2 at 2.70 and 1 at 2.82 Å), 5 Ag at 2.88 to 3.09 Å and 2 Ca at 3.33 Å [distorted icosahedron]", "Ag5": "5 Ga (2 at 2.81, 2 at 2.84 and 1 at 2.96 Å), 8 Ag at 2.84 to 3.36 Å and 1 Ca at 3.27 Å", "Ga1": "4 Ga at 2.74 Å, 6 Ag (2 at 2.82, 2 at 2.89 and 2 at 2.96 Å) and 2 Ca at 3.35 Å [distorted icosahedron]", "Ga2": "3 Ga (1 at 2.65, 1 at 2.67 and 1 at 2.74 Å), 7 Ag at 2.69 to 2.86 Å and 2 Ca at 3.52 and 3.59 Å [icosahedron]"}, "lowest_mixture_of_other_formulas": [{"formula": "CaGa4", "space_group": "I4/mmm", "share_of_atoms": 0.385, "formation_energy_eV_per_atom": -0.422, "structure_is_from": "the Materials Project"}, {"formula": "Ag7Ga2", "space_group": "P-62m", "share_of_atoms": 0.346, "formation_energy_eV_per_atom": -0.014, "structure_is_by_analogy": true}, {"formula": "Ag", "share_of_atoms": 0.269}], "energy_above_that_mixture_meV_per_atom": 55}, "notes_on_the_results": {"notes": ["No lower state came from starting with parallel spins."]}, "run_times": {"relaxation_and_ground_state": ["The learned potential PET-MAD, first guess at the structure, which DFT may not use (13 atoms): 23 s on 4 vCPUs (AMD EPYC).", "r²SCAN single point, 4 runs (13 atoms): from 37 s (160 k-points, light settings) to 69 s (160 k-points, spin-polarised, light settings) on 4 vCPUs (Intel Xeon), summing to 3.5 min.", "r²SCAN single point (13 atoms, 384 k-points): 10 s on 16 vCPUs (AMD EPYC).", "r²SCAN relaxation (13 atoms, 160 k-points, 5 steps): 19 s on 16 vCPUs (Intel Xeon).", "r²SCAN single point with band energies (13 atoms, 180 k-points, bands at 204 k-points): 34 s on 16 vCPUs (AMD EPYC).", "Together these used 32 vCPU-minutes."]}}